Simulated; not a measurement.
{"formula": "SrIn4Ge2", "space_group": "Cmmm", "property": "electric field gradients and quadrupole couplings", "method": {"name": "r²SCAN", "program": "dft", "known_error": "In our tests on 74 crystals, 83 quadrupole couplings of various elements lay typically 10% from the measured ones, and within 25% four times in five, though small ones can be far off."}, "notes": ["The gradients are for atoms at rest. Vzz is the tensor's principal value of largest size. A coupling is the size of eQVzz/h, for the isotope's tabulated quadrupole moment Q (Stone, IAEA, INDC(NDS)-0833, 2021). A site's number counts its element's sites in the structure's order.", "Spin–orbit coupling is left out, which can move the gradients at and beside In. In our tests it moved some heavy elements' by next to nothing, and Bi's in Bi₂Se₃ by over half."], "caution": "Some of these results are doubtful; see the notes after them.", "structure": {"cell": {"a": 4.484, "b": 17.926, "c": 4.562}, "sites": [["Sr", "2a", 0, 0, 0], ["In", "4i", 0, 0.3215, 0], ["In", "4j", 0, 0.1776, 0.5], ["Ge", "4j", 0, 0.4312, 0.5]], "relaxed_in": "r²SCAN", "starting_structure": "a calculated one from the Alexandria database"}, "values": {"sites": {"Sr": {"Vzz_1e21_V_per_m2": 4.58, "asymmetry": 0.06, "isotope": "87Sr", "quadrupole_coupling_size_MHz": 33.8, "highest_NQR_line_MHz": 5.63}, "In1": {"Vzz_1e21_V_per_m2": -1.41, "asymmetry": 0.83, "Vzz_axis": "along c", "isotope": "115In", "quadrupole_coupling_size_MHz": 26.2, "highest_NQR_line_MHz": 4.12}, "In2": {"Vzz_1e21_V_per_m2": -2.01, "asymmetry": 0.6, "Vzz_axis": "along a", "isotope": "115In", "quadrupole_coupling_size_MHz": 37.6, "highest_NQR_line_MHz": 6.08}, "Ge": {"Vzz_1e21_V_per_m2": 3.84, "asymmetry": 0.11, "isotope": "73Ge", "quadrupole_coupling_size_MHz": 18.2, "highest_NQR_line_MHz": 3.03}}}, "ground_state": {"method": "r²SCAN", "program": "dft", "energy_above_hull_meV_per_atom": 121, "magnetic_order": "none"}, "notes_on_the_results": {"notes": ["At In1, a coarser mesh of k-points changes the gradient by 7%.", "By Löwdin's projections, In1's p orbital along the axis of Vzz holds 0.57 electrons, and the two across it 0.57 each on average; In2's p orbital along the axis of Vzz holds 0.58 electrons, and the two across it 0.58 each on average. These counts move charge from anions to cations, so they compare only between sites with like neighbours, and to about 0.03 electron. In our tests an imbalance of under 0.2 electron followed the gradient poorly.", "At Sr and Ge, a coarser mesh of k-points may change the gradient by up to a quarter, or by 0.04 × 10²¹ V/m² where it is small.", "Where the asymmetry is near 1, Vzz's sign and axis say little."]}, "run_times": {"this_property": ["r²SCAN single point with electric field gradients, 2 runs (7 atoms): 10 s (1,050 k-points) and 17 s (2,160 k-points) on 16 vCPUs (AMD EPYC).", "r²SCAN single point (7 atoms, 540 k-points): 25 s on 4 vCPUs (AMD EPYC).", "Together these used 8.9 vCPU-minutes."]}}